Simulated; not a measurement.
{"formula": "GaAs", "space_group": "F-43m", "property": "the elastic constants, and the bulk, shear and Young's moduli", "method": {"name": "small strains, starting from the crystal as relaxed in PBE", "program": "our DFT code", "run_in": "PBE", "as_run": ["Our DFT code strained the relaxed crystal, in PBE."], "in_general": "The cell is strained slightly along each independent direction, its atoms are relaxed, and the elastic constants are read from the stresses, in the ground state's own method and magnetic order. The moduli are Hill's means for a dense polycrystal at 0 K. They say how a perfect crystal gives at first, and nothing of when it yields or breaks. Our DFT code, VASP or ABINIT gives the forces and stresses, and our own scripts fit the constants to them. Outside our DFT code they also relax the atoms, and they correct VASP's stress for its cutoff."}, "notes": ["Our DFT code strained the relaxed crystal, in PBE."], "values": {"bulk_modulus_in_GPa": 61, "shear_modulus_in_GPa": 41, "Young's_modulus_in_GPa": 100}, "structure": {"cell": {"a": 5.744}, "sites": [["Ga", "4a", 0, 0, 0], ["As", "4c", 0.25, 0.25, 0.25]], "relaxed_in": "PBE", "starting_structure": "a measured one from the Crystallography Open Database"}, "notes_on_the_results": {"notes": ["Elastic constants in GPa (atoms relaxed under strains of about 1%): C₁₁ = 99.5, C₁₂ = 41.8, C₄₄ = 51.3.", "A polycrystal, by Hill's mean: bulk modulus 61.0 GPa, shear modulus 40.7 GPa, Young's modulus 99.9 GPa, Poisson's ratio 0.23."]}, "run_times": {"this_calculation": ["Our DFT code, PBE relaxation in a fixed cell for the elastic constants, 2 runs (2 atoms, 20×20×20 k-mesh, 3 steps): 14 to 16 s each on 16 vCPUs (Intel Xeon)."]}}